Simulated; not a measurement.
{"formula": "SrNpVO6", "space_group": "P312", "property": "relaxed structure and formation energy", "method": {"name": "r²SCAN+U (U = 1 eV on Np and 1 eV on V)", "program": "dft", "known_error": "On 18 oxides and halides of Np and Pu in our tests, each left out of the fit of its elements' energies, it missed measured formation enthalpies by 0.04 eV per atom on average, but, partly against estimated enthalpies, it put some halides 0.05 to 0.27 too low."}, "notes": ["A learned potential took the relaxation's first steps, and DFT finished it. No distortion of lower symmetry was looked for, except any that an order of spins or orbitals brings, so the crystal may be unstable against one.", "The values with spin–orbit coupling rest on a further run, with no atom moved and the spins started along c. All the others leave it out.", "The hull is built from a list of measured and predicted phases of these elements, in the same method. Most of those were relaxed by a learned potential and then loosely by DFT, which in a few left the potential's cell as it was.", "The energies of the metals with a U, and of O₂, F₂ and Cl₂, each have a shift that is fitted to measured formation enthalpies.", "The formation energy is relative to fcc Sr (ferromagnetic in r²SCAN, unlike the real metal; the moments lower that metal by about 8 meV per Sr atom), Np's fitted energy, V's fitted energy and O₂'s fitted energy.", "Our list of phases has no other structure of this formula, so none was compared.", "The moments on neptunium are the spins alone, without the orbital moment, which opposes the spin and is usually as large or larger. The real moments on neptunium, and their order, may be quite different, or they may vanish.", "Neptunium has no stable isotope, so this crystal is radioactive.", "The formation energy isn't corrected for spin–orbit coupling.", "In our tests on oxides, the gap in r²SCAN with a U missed measured ones by 0.5 eV on average, and was about as often too wide as too narrow.", "r²SCAN+U can choose the wrong magnetic order, or give one to a crystal that really has none."], "caution": "Some of these results are doubtful; see the notes after them.", "structure": {"cell": {"a": 5.354, "c": 5.285}, "sites": [["Sr", "1a", 0, 0, 0], ["Np", "1d", "1/3", "2/3", 0.5], ["V", "1f", "2/3", "1/3", 0.5], ["O", "6l", 0.3818, 0.0177, 0.2978]], "relaxed_in": "r²SCAN+U (U = 1 eV on Np and 1 eV on V)", "before_relaxation": {"source": "a calculated one from the Alexandria database", "space_group": "P312", "cell": {"a": 5.411, "c": 5.345}, "sites": [["Sr", "1a", 0, 0, 0], ["Np", "1d", "1/3", "2/3", 0.5], ["V", "1f", "2/3", "1/3", 0.5], ["O", "6l", 0.3785, 0.0138, 0.2982]]}}, "values": {"formation_energy_eV_per_atom": -2.92, "energy_above_hull_meV_per_atom": 133, "band_gap_eV": 0.9, "gap_is_direct": false, "least_direct_gap_eV": 1.05, "density_g_per_cm3": 5.97, "volume_Å3_per_atom": 14.58, "magnetic_order": "ferromagnetic", "kind_of_order_is_decided_in_this_method": false, "net_moment_μB_per_formula_unit": 2.0, "band_gap_with_spin_orbit_eV": 0.92, "dimensions_of_bonding": 3, "is_polar": false, "nearest_neighbours_Å": {"V–O": 1.94, "Np–O": 2.06, "Sr–O": 2.54}, "neighbours": {"Sr": "6 O at 2.54 Å [SrO₆ octahedron, angles 86 to 97°]", "Np": "6 O at 2.06 Å [NpO₆ octahedron, angles 76 to 96°]", "V": "6 O at 1.94 Å [VO₆ octahedron, angles 82 to 94°]", "O": "1 V at 1.94 Å, 1 Np at 2.06 Å and 1 Sr at 2.54 Å"}, "shortest_distances_of_other_pairs_Å": {"Np–V": 3.09}, "lowest_mixture_of_other_formulas": [{"formula": "Sr2V2O7", "space_group": "P-1", "share_of_atoms": 0.611, "formation_energy_eV_per_atom": -2.94, "structure_is_from": "the Materials Project"}, {"formula": "Np2O5", "space_group": "C2/c", "share_of_atoms": 0.389, "formation_energy_eV_per_atom": -3.232, "structure_is_from": "the Materials Project"}], "energy_above_that_mixture_meV_per_atom": 133}, "notes_on_the_results": {"notes": ["Another state ties with parallel spins, which are shown by convention.", "Through its 6 O, Sr shares corners with 6 Np and 6 V. Through its 6 O, Np shares edges with 3 V, and corners with 6 Sr. Through its 6 O, V shares edges with 3 Np, and corners with 6 Sr.", "The magnetic order is undecided, since the lowest states are too close to rank with confidence.", "The gap depends on the order: in r²SCAN+U and on the same k-points, another state, with opposed spins and no net moment, has a gap that is 0.10 eV wider.", "Occupations of the f and d shells' natural orbitals, out of 1 for each spin, with U = 1 eV on Np and 1 eV on V: Np, majority 1.00, 0.40 × 2, 0.39, 0.13 × 3 and minority 0.28, 0.23 × 2, 0.11 × 3, 0.02; V, majority 0.92, 0.34 × 2, 0.22 × 2 and minority 0.31 × 2, 0.18 × 2, 0.12. These 5f orbitals are found without spin–orbit coupling, which would mix them, so the real states are combinations of them.", "The electrons with a U may settle in several states, and this is the lowest that a search found in this cell.", "The band gap is indirect, from A to a point near k = (0.66, −0.33, 0.33). Both edges of the gap belong to the majority spin. The least direct gap within one spin lies at a point near k = (0.66, −0.33, 0.46). Here k is in the reciprocal axes of the conventional cell."]}, "run_times": {"relaxation_and_ground_state": ["The learned potential PET-OMat, first guess at the structure, which DFT may not use (9 atoms): 9 s on 4 vCPUs (AMD EPYC).", "r²SCAN+U single point, 17 runs: from 14 s (9 atoms, 5×5×5 k-mesh, light settings) to 94 s (9 atoms, 384 k-points, spin-polarised) on 4 vCPUs (Intel Xeon), summing to 11 min.", "r²SCAN+U single point, 6 runs (spin-polarised): from 9 s (18 atoms, 90 k-points, light settings) to 95 s (36 atoms, 48 k-points, light settings) on 16 vCPUs, summing to 3.1 min.", "r²SCAN+U search for the lowest filling of the orbitals, 2 runs (9 atoms, 3×3×3 k-mesh, spin-polarised, light settings): 14 s to 1.8 min each on 4 vCPUs (Intel Xeon).", "r²SCAN+U relaxation, 2 runs (9 atoms): 1.8 min (150 k-points, 7 steps) and 2.0 min (81 k-points, spin-polarised, 5 steps) on 4 vCPUs (Intel Xeon).", "r²SCAN+U relaxation (9 atoms, 150 k-points, spin-polarised, 2 steps): 20 s on 16 vCPUs (Intel Xeon).", "r²SCAN+U single point with band energies (9 atoms, 392 k-points, bands at 118 k-points, spin-polarised): 44 s on 16 vCPUs (Intel Xeon).", "r²SCAN+U single point with band energies, 3 runs (9 atoms, spin-polarised): from 46 s (5×5×5 k-mesh, bands at 16 k-points) to 95 s (392 k-points, bands at 33 k-points) on 4 vCPUs (Intel Xeon), summing to 3.9 min.", "r²SCAN+U+SOC single point with band energies (9 atoms, 5×5×5 k-mesh, bands at 16 k-points): 1.9 min on 16 vCPUs (Intel Xeon).", "Together these used 3.0 vCPU-hours."]}}